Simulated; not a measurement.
{"formula": "BiGa2RuO8", "space_group": "Cmmm", "property": "a calculation that gave no result", "of": {"calculation": "magnetocrystalline anisotropy", "settings": {"functional": "r2SCAN", "self-consistent": false}}, "method": {"name": "magnetocrystalline anisotropy, for the crystal as relaxed in r²SCAN", "program": "dft"}, "notes": ["The remaining notes are on the crystal's structure and ground state.", "The magnetic orders were compared without spin–orbit coupling, which is strong on Ru, and can change which is lowest.", "r²SCAN can choose the wrong magnetic order, or give one to a crystal that really has none."], "caution": "The crystal's structure or ground state is in some doubt; see the notes after the results.", "structure": {"cell": {"a": 6.454, "b": 6.513, "c": 6.286}, "sites": [["Bi", "2a", 0, 0, 0], ["Ga", "4l", 0, 0.5, 0.2533], ["Ru", "2d", 0, 0, 0.5], ["O", "4g", 0.3192, 0, 0], ["O", "4h", 0.2939, 0, 0.5], ["O", "8n", 0, 0.2005, 0.2694]], "relaxed_in": "r²SCAN", "starting_structure": "a calculated one from the Alexandria database"}, "ground_state": {"method": "r²SCAN", "program": "dft", "energy_above_hull_meV_per_atom": 61, "magnetic_order": "antiferromagnetic"}, "notes_on_the_results": {"notes": ["The anisotropy is not settled, since the spins' response to spin–orbit coupling could not be solved in second variation. Self-consistent runs, which don't need that response, weren't made.", "The remaining notes are on the crystal's structure and ground state.", "Without a U, the gap in r²SCAN of a compound with moments on an open d shell can be several times too narrow."]}, "run_times": {"this_calculation": ["r²SCAN single point with force-theorem magnetic anisotropy, stopped by an error (24 atoms, 75 k-points, spin-polarised): 42 s on 16 vCPUs (AMD EPYC).", "r²SCAN single point (24 atoms, 75 k-points, spin-polarised): 21 s on 16 vCPUs (AMD EPYC).", "pymatgen, Ewald sums of magnetic dipoles: 2 s on 4 vCPUs (AMD EPYC).", "Together these used 17 vCPU-minutes."]}}